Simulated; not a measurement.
{"formula": "WSi2", "space_group": "P6_222", "property": "lattice thermal conductivity", "of": {"temperature_K": 600}, "method": {"name": "the phonons' Boltzmann equation with three-phonon, four-phonon and isotope scattering, and wave-like tunnelling between branches, on forces from r²SCAN", "program": "The DFT code, phono3py 4.13 and FourPhonon 1.3, with our own scripts for the force constants", "known_error": "In our test of r²SCAN near 300 K on 44 crystals that are bonded in three dimensions, it lay typically 13% above single crystals' measured values and 50% above polycrystals', and one in ten was off by a factor of 2."}, "notes": ["The conductivity is a mean over directions, for the perfect lattice as it is at 0 K, whether or not that survives to this temperature.", "The force constants were fitted to the forces in 100 randomly displaced supercells, without the long-range forces of Born charges, for which the crystal's gap in r²SCAN is too narrow.", "The strongest bonds set the cubic forces' share, which says little of a loosely held atom.", "The carriers' medians are weighted by the heat that each mode carries, and that of the free path needn't be the product of the other two. These medians follow whichever modes still carry the heat, so more scattering can raise them.", "Branches are counted from the lowest at each wavevector.", "The phonons' mesh has 1,089 wavevectors, and a listed mode's share of the heat is that of all its equivalent wavevectors together. The modes nearest Γ also stand for the longer waves that the mesh misses, so their shares, and those of the lowest frequencies, depend on the mesh.", "Tunnelling between branches is in the conductivity, and is left out of the shares of the heat and of the medians. Tunnelling isn't calculated again for any figure in grains, with one isotope or without four-phonon scattering.", "The grains' walls are taken to scatter every phonon.", "Wavevectors q are in the reciprocal axes of the conventional cell.", "The values leave out spin–orbit coupling.", "The remaining notes are on the crystal's structure and ground state.", "A real form can lie above another if it is made at high pressure or temperature. DFT can also misrank two forms, as r²SCAN puts rutile above anatase, and hcp Co above bcc.", "In an intermetallic compound, boride, carbide or silicide of a transition metal, the gap in r²SCAN can be too wide as well as too narrow."], "structure": {"cell": {"a": 4.58, "c": 6.609}, "sites": [["W", "3c", 0.5, 0, 0], ["Si", "6i", 0.1636, 0.3272, 0]], "relaxed_in": "r²SCAN", "starting_structure": "a calculated one from the Materials Project"}, "values": {"conductivity_W_per_m_K": 6.9, "conductivity_by_axis_W_per_m_K": {"a": 6.0, "b": 6.0, "c": 8.7}, "isotopically_pure_conductivity_W_per_m_K": 7.0, "conductivity_in_100_nm_grains_W_per_m_K": 5.0, "lattice_thermal_diffusivity_mm2_per_s": 2.3, "isochoric_heat_capacity_MJ_per_m3_K": 2.98, "heat_carriers": {"median_free_path_nm": 31, "median_speed_km_per_s": 3.7, "median_lifetime_ps": 7.6, "percent_of_heat_capacity_that_carries_half_the_heat": 1.0}, "frequency_below_which_heat_is_carried_cm-1": {"50%": 90, "90%": 235}, "percent_of_heat_by_frequency_cm-1": {"0 to 50": 17, "50 to 100": 39, "100 to 150": 23, "150 to 200": 10, "200 to 250": 3, "250 to 300": 2, "300 to 350": 3, "over 350": 4}, "percent_of_heat_by_branch": {"1": 19, "2": 22, "3": 27, "4": 6, "5": 8, "6": 2, "7 to 27": 14}, "modes_that_carry_the_most_heat": [{"branch": 3, "at": "q = (1/11, 0, 1/9)", "equivalent_wavevectors": 12, "frequency_cm-1": 62, "speed_km_per_s": 6.2, "lifetime_ps": 17, "percent_of_heat": 6.1}, {"branch": 3, "at": "q = (1/11, 0, 0)", "equivalent_wavevectors": 6, "frequency_cm-1": 50, "speed_km_per_s": 6.3, "lifetime_ps": 18, "percent_of_heat": 4.3}, {"branch": 1, "at": "q = (1/11, 0, 0)", "equivalent_wavevectors": 6, "frequency_cm-1": 30, "speed_km_per_s": 3.9, "lifetime_ps": 42, "percent_of_heat": 3.6}, {"branch": 2, "at": "q = (1/11, 0, 1/9)", "equivalent_wavevectors": 12, "frequency_cm-1": 40, "speed_km_per_s": 4.1, "lifetime_ps": 19, "percent_of_heat": 3.0}, {"branch": 2, "at": "q = (1/11, 0, 0)", "equivalent_wavevectors": 6, "frequency_cm-1": 33, "speed_km_per_s": 4.3, "lifetime_ps": 24, "percent_of_heat": 2.5}, {"branch": 1, "at": "q = (1/11, 0, 1/9)", "equivalent_wavevectors": 12, "frequency_cm-1": 36, "speed_km_per_s": 3.7, "lifetime_ps": 18, "percent_of_heat": 2.3}, {"branch": 3, "at": "q = (1/11, 0, 2/9)", "equivalent_wavevectors": 12, "frequency_cm-1": 85, "speed_km_per_s": 5.8, "lifetime_ps": 9.6, "percent_of_heat": 2.3}, {"branch": 3, "at": "q = (1/11, 1/11, 1/9)", "equivalent_wavevectors": 12, "frequency_cm-1": 91, "speed_km_per_s": 5.6, "lifetime_ps": 8.3, "percent_of_heat": 2.0}], "heat_capacity_weighted_anharmonic_linewidth_percent_of_frequency": 1.6, "cubic_forces_at_classical_thermal_displacements_percent_of_harmonic": 16, "four_phonon_percent_of_heat_carrying_phonons_scattering": 4, "tunnelling_percent_of_conductivity": 5}, "ground_state": {"method": "r²SCAN", "program": "dft", "energy_above_hull_meV_per_atom": 72, "magnetic_order": "none"}, "notes_on_the_results": {"notes": ["The conductivity would be 4% higher without four-phonon scattering, and 1% lower in the relaxation-time approximation.", "Our own correction for the longest sound waves, which phono3py's mesh samples poorly, gives 11% of the conductivity.", "A separate calculation of its harmonic spectrum, by frozen waves, found no imaginary mode at its own wavevectors.", "The remaining notes are on the crystal's structure and ground state.", "The crystal lies 72 meV per atom above another structure of this formula, a measured one (COD 1532195) in space group I4/mmm."]}, "run_times": {"this_property": ["Drawing of randomly displaced supercells: 1 s on 4 vCPUs (AMD EPYC).", "r²SCAN single point, 100 runs: from 7 s (36 atoms, 3×3×3 k-mesh) to 46 s (45 atoms, 96 k-points) on 16 vCPUs, summing to 26 min.", "r²SCAN single point, 4 runs (27 atoms, 3×3×3 k-mesh): 17 to 18 s each on 4 vCPUs (AMD EPYC), summing to 70 s.", "phono3py and FourPhonon, phonon Boltzmann transport with three-phonon scattering and randomly sampled four-phonon processes, after a fit of force constants to given forces (9 atoms, 1,089 three-phonon q-points): 1.8 min on 16 vCPUs (AMD EPYC).", "Together these used 7.6 vCPU-hours."]}}